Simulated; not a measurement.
{"formula": "KAuBrCl2", "space_group": "C2/m", "property": "electric field gradients and quadrupole couplings", "method": {"name": "r²SCAN+rVV10", "program": "dft", "known_error": "These runs use's own PAW data, which differ from the ground state's."}, "notes": ["The gradients are for atoms at rest. Vzz is the tensor's principal value of largest size. A coupling is the size of eQVzz/h, for the isotope's tabulated quadrupole moment Q (Stone, IAEA, INDC(NDS)-0833, 2021). A site's number counts its element's sites in the structure's order.", "Spin–orbit coupling is left out, which can move the gradients at and beside Au. In our tests it moved some heavy elements' by next to nothing, and Bi's in Bi₂Se₃ by over half.", "The remaining notes are on the crystal's structure and ground state.", "With spin–orbit coupling a gap in r²SCAN+rVV10 is usually too narrow, so it needn't be nearer the real one than the gap without."], "caution": "The crystal's structure or ground state is in some doubt; see the notes after the results.", "structure": {"cell": {"a": 11.368, "b": 6.78, "c": 8.205, "beta": 114.69}, "sites": [["K", "4i", 0.2128, 0, 0.7153], ["Au", "2a", 0, 0, 0], ["Au", "2d", 0, 0.5, 0.5], ["Br", "4i", 0.2339, 0, 0.1261], ["Cl", "8j", 0.0583, 0.2584, 0.3468]], "relaxed_in": "r²SCAN+rVV10", "starting_structure": "a calculated one, made by putting other elements into a structure from the Materials Project or the Crystallography Open Database and relaxing it with the learned potential PET-OMat"}, "values": {"sites": {"K": {"Vzz_1e21_V_per_m2": -0.58, "asymmetry": 0.31, "isotope": "39K", "quadrupole_coupling_size_MHz": 0.842, "highest_NQR_line_MHz": 0.428}, "Au1": {"Vzz_1e21_V_per_m2": -36.1, "asymmetry": 0.11, "Vzz_axis": "towards a neighbouring Br", "isotope": "197Au", "quadrupole_coupling_size_MHz": 477, "highest_NQR_line_MHz": 239}, "Au2": {"Vzz_1e21_V_per_m2": -2.22, "asymmetry": 0.47, "Vzz_axis": "at 63° to its shortest bond (to Cl)", "isotope": "197Au", "quadrupole_coupling_size_MHz": 29.3, "highest_NQR_line_MHz": 15.2}, "Br": {"Vzz_1e21_V_per_m2": 36.4, "asymmetry": 0.06, "isotope": "79Br", "quadrupole_coupling_size_MHz": 272, "highest_NQR_line_MHz": 136}, "Cl": {"Vzz_1e21_V_per_m2": 26.6, "asymmetry": 0.08, "isotope": "35Cl", "quadrupole_coupling_size_MHz": 52.5, "highest_NQR_line_MHz": 26.3}}}, "ground_state": {"method": "r²SCAN+rVV10", "program": "dft", "energy_above_hull_meV_per_atom": 17, "magnetic_order": "none"}, "notes_on_the_results": {"notes": ["By Löwdin's projections in the DFT code, Au1's d orbitals hold 9.70 electrons, and dxy + dx²−y² − (dxz + dyz)/2 − dz² is +0.22, with z along the axis of Vzz; Au2's d orbitals hold 9.29 electrons, and dxy + dx²−y² − (dxz + dyz)/2 − dz² is −0.23, with z along the axis of Vzz. These counts move charge from anions to cations, so they compare only between sites with like neighbours, and to about 0.03 electron. A positive imbalance makes Vzz more positive, but uneven p orbitals, which aren't counted, often outweigh it.", "The gradient at Au1 and Au2 is less sure than the known error says. Those of linear gold(I) were 11 to 38% too small, and those of square-planar gold(III) up to 1.9 mm/s off, most of all where the measured one is near zero.", "The remaining notes are on the crystal's structure and ground state.", "In our tests on compounds of Rh, Ir, Pd, Pt or Au with oxygen or a halogen, so narrow a gap in r²SCAN+rVV10 was typically 45 to 65% narrower than HSE06's, which may itself be too wide."]}, "run_times": {"this_property": ["r²SCAN+rVV10 single point with electric field gradients (10 atoms, 144 k-points): 17 s on 4 vCPUs (Intel Xeon).", "r²SCAN+rVV10 single point (10 atoms, 144 k-points): 24 s on 16 vCPUs (Intel Xeon).", "Together these used 7.5 vCPU-minutes."]}}